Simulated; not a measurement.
{"formula": "NbRuSb", "space_group": "F-43m", "property": "phonon spectrum", "method": {"name": "harmonic phonons by finite displacements in r²SCAN", "program": "The DFT code for the forces and phonopy 4.13 for the interpolation, with our own scripts for the force constants and sums", "known_error": "In our tests of r²SCAN on insulators without moments, the highest optical frequency at Γ, without any longitudinal shift, was typically 1.3% from the measured one (91 crystals) and the entropy at 298 K 1.2% (62), with nine in ten within about 6 and 4%, but one soft polar mode was 30% too low."}, "notes": ["The force constants are from frozen waves at 8 distinct wavevectors, on a superlattice that is at least 17 Å across.", "The LO–TO splitting is from Born charges and ε∞ found by perturbation theory with r²SCAN.", "The optical frequencies at Γ are without the shift of the longitudinal modes.", "The sums over the modes are given whether or not the crystal survives to each temperature, and leave out anharmonicity and thermal expansion.", "An instability between the calculated wavevectors could be missed, as could a weak one to a uniform strain.", "The Debye temperature is that of a Debye spectrum with the same mean frequency, and can lie far from the usual one, which rests on the sound waves.", "The dispersion's lines are in the reciprocal axes of the conventional cell, and run from Γ up to the wave that doubles the primitive cell. A point with * is interpolated, which is least sure for the lowest branches, and can make a real mode imaginary. At ζ = 0 the longitudinal modes have their shift for that direction.", "The values leave out spin–orbit coupling."], "caution": "The crystal's structure or ground state is in some doubt; see the notes after the results.", "values": {"has_imaginary_modes": false, "highest_frequency_cm-1": 297, "optical_frequencies_at_gamma_cm-1": [187, 187, 187, 229, 229, 229], "highest_longitudinal_frequency_at_gamma_cm-1": 297, "frequencies_at_zone_boundary_cm-1": {"X": [107, 107, 129, 189, 189, 228, 228, 238, 252], "L": [112, 112, 176, 176, 178, 202, 224, 224, 255]}, "dispersion_cm-1": {"(ζ, 0, 0)": {"ζ = 0": [0, 0, 0, 187, 187, 190, 229, 229, 297], "ζ = 1/4*": [38, 38, 75, 183, 192, 192, 226, 226, 296], "ζ = 1/2": [71, 71, 141, 166, 200, 200, 222, 222, 290], "ζ = 3/4*": [96, 96, 139, 196, 196, 201, 225, 225, 275], "ζ = 1": [107, 107, 129, 189, 189, 228, 228, 238, 252]}, "(ζ, ζ, 0)": {"ζ = 0": [0, 0, 0, 187, 187, 190, 229, 229, 297], "ζ = 1/4*": [55, 55, 102, 183, 188, 199, 225, 229, 289], "ζ = 1/2": [102, 105, 159, 171, 180, 215, 227, 227, 262], "ζ = 3/4*": [117, 119, 136, 178, 197, 212, 226, 243, 244], "ζ = 1": [107, 107, 129, 189, 189, 228, 228, 238, 252]}, "(ζ, ζ, ζ)": {"ζ = 0": [0, 0, 0, 187, 187, 190, 229, 229, 297], "ζ = 1/8*": [33, 33, 65, 187, 187, 192, 228, 228, 294], "ζ = 1/4": [67, 67, 122, 187, 187, 195, 227, 227, 283], "ζ = 3/8*": [97, 97, 164, 182, 182, 197, 225, 225, 267], "ζ = 1/2": [112, 112, 176, 176, 178, 202, 224, 224, 255]}}, "density_of_states": {"bin_width_cm-1": 20, "percent_of_modes": [0, 0, 1, 2, 5, 12, 6, 7, 8, 17, 9, 22, 6, 4, 2]}, "mean_frequency_cm-1": 182, "mean_frequency_by_element_cm-1": {"Nb": 189, "Ru": 196, "Sb": 161}, "debye_temperature_of_the_mean_frequency_K": 349, "widest_gap_cm-1": 0, "zero_point_energy_meV_per_atom": 33.8, "vibrational_free_energy_meV_per_atom": {"50 K": 34, "100 K": 31, "200 K": 15, "298 K": -12, "600 K": -137, "1000 K": -361}, "vibrational_entropy_J_per_K_mol_atoms": {"50 K": 2.0, "100 K": 8.8, "200 K": 21.6, "298 K": 30.6, "600 K": 47.4, "1000 K": 60.0}, "isochoric_heat_capacity_J_per_K_mol_atoms": {"50 K": 5.2, "100 K": 14.6, "200 K": 21.5, "298 K": 23.3, "600 K": 24.5, "1000 K": 24.8}, "isochoric_specific_heat_at_298_K_J_per_g_K": 0.221, "mean_on_site_force_constant_N_per_m": {"Nb": 208, "Ru": 249, "Sb": 206}, "rms_displacement_along_one_axis_at_298_K_Å": {"Nb": 0.06, "Ru": 0.059, "Sb": 0.063}, "rms_displacement_along_one_axis_at_0_K_Å": {"Nb": 0.033, "Ru": 0.032, "Sb": 0.032}}, "structure": {"cell": {"a": 6.162}, "sites": [["Nb", "4a", 0, 0, 0], ["Ru", "4c", 0.25, 0.25, 0.25], ["Sb", "4b", 0.5, 0.5, 0.5]], "relaxed_in": "r²SCAN", "starting_structure": "a calculated one from the Materials Project"}, "ground_state": {"method": "r²SCAN", "program": "dft", "energy_above_hull_meV_per_atom": 0, "magnetic_order": "none"}, "notes_on_the_results": {"notes": ["The zone's boundary is listed only where a wave doubles the cell. The softest mode there has 57% of its kinetic energy on Sb, 28% on Ru and 15% on Nb, and moves the atoms mostly across the wavevector. Sb moves furthest.", "The spectrum has no gap wider than 6 cm⁻¹.", "The remaining notes are on the crystal's structure and ground state.", "Without spin–orbit coupling, a narrow gap in r²SCAN of a compound of Sb, Te, Hg or Tl can be too wide as well as too narrow."]}, "run_times": {"this_property": ["r²SCAN single point, 3 runs (3 atoms, 1,024 k-points): 8 to 26 s each on 4 vCPUs (AMD EPYC), summing to 56 s.", "r²SCAN single point, 21 runs: from 14 s (6 atoms, 512 k-points) to 31 s (12 atoms, 256 k-points) on 16 vCPUs (AMD EPYC), summing to 7.9 min.", "r²SCAN DFPT permittivity and Born charges with their ground state (3 atoms, 6×6×6 k-mesh, further k-points of its own for the field's response): 10 s on 4 vCPUs (AMD EPYC).", "phonopy, phonon spectrum and thermal properties from given force constants (3 atoms): 1 s on 4 vCPUs (AMD EPYC).", "phonopy, phonon density of states from given force constants (3 atoms): 2 s on 4 vCPUs (AMD EPYC).", "phonopy, phonon dispersion from given force constants (3 atoms): 1 s on 4 vCPUs (AMD EPYC).", "Together these used 2.2 vCPU-hours."]}}